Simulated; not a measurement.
{"formula": "BiNiRhO6", "space_group": "P4_2nm", "property": "piezoelectric response", "method": {"name": "r²SCAN+U (U = 2.4 eV on Ni), from the Berry phases and stresses of strained cells, the Born charges and the vibrations at Γ, at 0 K, with those charges from Berry phases, and with the electronic permittivity in PBEsol+U (U = 6.2 eV on Ni and 3.5 eV on Rh), in its magnetic order", "program": "dft", "known_error": "In our tests of r²SCAN on three crystals like wurtzite, d₃₃ was 2 to 20% from the measured one, and a soft crystal's coefficients, or those whose electrons' and atoms' parts largely cancel, can be much further off; none of those tests was on a magnet."}, "notes": ["The coefficients are the independent ones of one domain, in Voigt's notation, with x along a and y in the plane of a and b. e is for a held strain, and d for a free crystal. Both change sign in the inverted crystal.", "The values leave out spin–orbit coupling.", "The remaining notes are on the crystal's structure and ground state.", "The magnetic orders were compared without spin–orbit coupling, which is strong on Rh, and can change which is lowest.", "r²SCAN+U can choose the wrong magnetic order, or give one to a crystal that really has none."], "caution": "The crystal's structure or ground state is in some doubt; see the notes after the results.", "structure": {"cell": {"a": 4.659, "c": 9.504}, "sites": [["Bi", "2a", 0, 0, 0], ["Ni", "2a", 0, 0, 0.3312], ["Rh", "2a", 0, 0, 0.6675], ["O", "4c", 0.1818, 0.1818, 0.5024], ["O", "4c", 0.1952, 0.1952, 0.8199], ["O", "4c", 0.207, 0.207, 0.1712]], "relaxed_in": "r²SCAN+U (U = 2.4 eV on Ni)", "starting_structure": "a calculated one from the Alexandria database"}, "values": {"largest_longitudinal_e_C_per_m2": 0.57, "largest_longitudinal_d_pC_per_N": 3.5, "largest_shear_d_pC_per_N": 8.4, "size_of_hydrostatic_d_pC_per_N": 1.0, "largest_longitudinal_g_mV_m_per_N": 11.6, "largest_thickness_coupling_k2_percent": 0.5, "largest_shear_thickness_coupling_k2_percent": 1.7, "largest_clamped_film_e31f_C_per_m2": 0.96, "largest_harvesting_figure_GPa": 3.0, "e_C_per_m2": {"e15": -0.69, "e31": -0.29, "e33": 0.45}, "d_pC_per_N": {"d15": -8.4, "d31": -1.7, "d33": 2.5}, "elastic_constants_GPa": {"C11": 202, "C12": 154, "C13": 133, "C33": 369, "C44": 81.5, "C66": 158}}, "ground_state": {"method": "r²SCAN+U", "program": "dft", "energy_above_hull_meV_per_atom": 55, "magnetic_order": "antiferromagnetic"}, "notes_on_the_results": {"notes": ["Perturbation theory here doesn't take r²SCAN with spin, so the electronic permittivity, on which k² and g rest in part, is PBEsol+U's. HSE06 gave no electronic permittivity. The response to a field didn't converge with the k-points of our usual mesh, and no finer one was run. So PBEsol stood in for HSE06, with a U of 6.2 eV on Ni and 3.5 eV on Rh. In our tests PBEsol+U's value was 8 to 34% above HSE06's in seven magnets, and 81% in one with a narrow gap, so it doesn't compare well with another crystal's in HSE06.", "The longitudinal e is largest in size along any direction 59° from c, at −0.57 C/m². Of that, −0.53 comes from the electrons with the atoms held, and −0.04 from the atoms' shifts.", "A plate's most nearly longitudinal thickness vibration has a coupling k² of up to 0.5%, with the plate's normal along (x, y, z) = (0.90, 0.00, 0.43). Along it, the static permittivity with the cell held is 34.9, and the stiffness against stretching is 236 GPa. A shear thickness vibration's k² is up to 1.7%, with the normal along any direction normal to c. Its motion is along (x, y, z) = (0.00, 0.00, 1.00) if the normal lies along x, with an e of 0.69 C/m² in size and a stiffness at zero field of 81.5 GPa. The static permittivity along that normal is 37.1.", "In a film that its substrate holds in the plane, the transverse coefficient e₃₁,f, which is the charge on its faces for a stretch in the plane, is up to 0.96 C/m² in size, with the film's normal along (x, y, z) = (0.88, 0.00, 0.48). With that normal, e₃₁,f is +0.96 C/m² for a stretch along (x, y, z) = (−0.48, 0.00, 0.88), against +0.17 for one across that. Of the +0.96, +0.87 comes from the electrons with the atoms held, and +0.09 from the atoms' shifts, to which the vibration at 570 cm⁻¹ (97% O, by kinetic energy) gives +0.33. The harvesting figure e₃₁,f²/ε is up to 3.0 GPa, with the normal along (x, y, z) = (0.87, 0.00, 0.49), where the film's relative permittivity is 34.4.", "In size, the largest longitudinal d is 3.5 pC/N, along any direction 59° from c. The largest voltage coefficient g of a plate with electrodes on its faces, which is d over the free crystal's permittivity, both along its normal, is 11.6 mV m/N, along any direction 56° from c. The largest shear coefficient of any cut is 8.4 pC/N in size, with the field along any direction normal to c, and the shear in a plane that contains the field. The hydrostatic coefficient, which is the polarisation that an equal pressure on all sides gives, is 1.0 pC/N in size. For a field along the polar axis, in whichever sense gives the larger result, the least of the three principal strain coefficients is −1.7 pC/N.", "For comparison, the crystal was relaxed again and calculated wholly in PBEsol, with a U of 6.2 eV on Ni and 3.5 eV on Rh. Its volume there is 0.2% larger. Its gap on the k-mesh is then 0.35 eV. That gives a largest longitudinal e of 0.47 C/m² and d of 3.2 pC/N. That relaxation, and any run in PBEsol with phonons or Berry phases, count in this record's times, but not in its values.", "The remaining notes are on the crystal's structure and ground state.", "The ground state's band edges weren't searched for again with spin–orbit coupling, so its gap with that may be too wide.", "The crystal has moments on Rh, which has no U, and in our tests on such compounds the gap in r²SCAN+U was typically a third of HSE06's."]}, "run_times": {"this_property": ["r²SCAN+U finite-difference Γ-point phonons with their ground state (36 atoms, 100 k-points, spin-polarised): 13 min on 16 vCPUs (AMD EPYC).", "r²SCAN+U single point with Berry-phase polarisation, 27 runs (36 atoms, spin-polarised): from 69 s to 9.3 min (both of those: 6×6×6 k-mesh) on 16 vCPUs, summing to 1.7 h.", "HSE06 single point (36 atoms, 32 k-points, spin-polarised): 11 min on 16 vCPUs (Intel Xeon).", "HSE06 DFPT permittivity and Born charges with their ground state (36 atoms, 32 k-points, spin-polarised): 2.8 h on 32 vCPUs (Intel Xeon).", "PBEsol+U single point, 6 runs (36 atoms, 32 k-points, spin-polarised): 39 to 72 s each on 4 vCPUs (Intel Xeon), summing to 5.4 min.", "PBEsol+U single point, 3 runs (36 atoms, spin-polarised): from 12 s (100 k-points) to 35 s (128 k-points) on 16 vCPUs, summing to 67 s.", "PBEsol+U search for the lowest filling of the orbitals (36 atoms, 9 k-points, spin-polarised, light settings): 1.7 min on 4 vCPUs (Intel Xeon).", "PBEsol+U single point with band energies, 4 runs (36 atoms, 100 k-points, spin-polarised): from 49 s (bands at 27 k-points) to 67 s (bands at 35 k-points) on 16 vCPUs (Intel Xeon), summing to 3.9 min.", "PBEsol+U DFPT permittivity and Born charges with their ground state (36 atoms, 100 k-points, further k-points of its own for the field's response, spin-polarised): 4.1 min on 16 vCPUs (Intel Xeon).", "PBEsol+U relaxation (36 atoms, 75 k-points, spin-polarised, 5 steps): 16 s on 16 vCPUs (AMD EPYC).", "PBEsol+U DFPT Γ-point phonons, permittivity and Born charges with their ground state (36 atoms, 100 k-points, further k-points of its own for the field's response, spin-polarised): 8.4 min on 16 vCPUs (AMD EPYC).", "PBEsol+U single point with Berry-phase polarisation, 5 runs (36 atoms, 7×7×7 k-mesh, spin-polarised): 34 s to 3.8 min each on 16 vCPUs, summing to 8.2 min.", "Together these used 129 vCPU-hours."]}}